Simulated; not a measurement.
{"formula": "Na2Ti6O13", "space_group": "C2/m", "property": "relaxed structure and ground state", "method": {"name": "BEEF-vdW", "program": "VASP 6.6.1", "in_general": "The crystal is relaxed with density functional theory in VASP, a plane-wave PAW code, using BEEF-vdW, a nonlocal van der Waals functional that was trained on molecules, solids and surfaces, with spin. DFT starts from a learned potential's guess (PET-MAD or PET-OMat) where that lies near the starting structure, and from the starting structure too where the guess goes far. A few collinear magnetic orders are tried wherever a moment survives, and the relaxation keeps the starting symmetry unless such an order lowers it. All this is at 0 K, for perfectly ordered crystals, without zero-point energy, spin–orbit coupling or a Hubbard U. VASP gives the energies, forces and stresses, and our own optimiser moves the atoms and the cell, with the stress corrected for the finite cutoff."}, "values": {"volume_Å3_per_atom": 12.57, "density_g_per_cm3": 3.4, "formation_energy_eV_per_atom": -2.91, "band_gap_eV": 2.95, "least_direct_gap_eV": 2.98, "magnetic_order": "none"}, "structure": {"cell": {"a": 15.297, "b": 3.749, "c": 9.329, "beta": 99.33}, "sites": [["Na", "4i", 0.4621, 0, 0.2688], ["Ti", "4i", 0.1148, 0, 0.0944], ["Ti", "4i", 0.1653, 0, 0.435], ["Ti", "4i", 0.2255, 0, 0.7694], ["O", "2a", 0, 0, 0], ["O", "4i", 0.0705, 0, 0.2907], ["O", "4i", 0.1258, 0, 0.6119], ["O", "4i", 0.1608, 0, 0.9094], ["O", "4i", 0.2414, 0, 0.245], ["O", "4i", 0.2976, 0, 0.5714], ["O", "4i", 0.3552, 0, 0.8839]], "relaxed_in": "BEEF-vdW", "starting_structure": "a measured one from the Crystallography Open Database", "before_relaxation": {"space_group": "C2/m", "cell": {"a": 15.11, "b": 3.744, "c": 9.169, "beta": 98.98}, "sites": [["Na", "4i", 0.4611, 0, 0.2658], ["Ti", "4i", 0.1144, 0, 0.0973], ["Ti", "4i", 0.1663, 0, 0.4364], ["Ti", "4i", 0.228, 0, 0.7709], ["O", "2a", 0, 0, 0], ["O", "4i", 0.0705, 0, 0.2924], ["O", "4i", 0.1266, 0, 0.6141], ["O", "4i", 0.1637, 0, 0.9132], ["O", "4i", 0.24, 0, 0.2447], ["O", "4i", 0.297, 0, 0.5713], ["O", "4i", 0.3567, 0, 0.883]]}}, "measured": ["Measured at an unlisted temperature: a = 15.110 Å, b = 3.744 Å, c = 9.169 Å and β = 98.98° (Kataoka et al., Chemistry of Materials, 2011; COD 4000748). The relaxed volume is 3.0% larger. In the measured cell, the relaxed fractional coordinates put every atom within 0.06 Å of its measured place."], "notes_on_the_results": {"notes": ["Relaxed Na₂Ti₆O₁₃: space group C2/m, 21 atoms in the primitive cell, 12.57 Å³ per atom, 3.40 g/cm³", "Neighbours: Na has 6 O (2 at 2.49, 2 at 2.65 and 2 at 2.97 Å) [4 more O at 3.26 to 3.35 Å]. Ti1 and Ti3 have 6 O at 1.76 to 2.30 Å [TiO₆ octahedron, uneven bonds, angles 76 to 104°]. Ti2 has 6 O (4 at 1.81 to 1.96 and 2 at 2.21 to 2.27 Å) [TiO₆ octahedron, uneven bonds, angles 77 to 109°]. O1 has 2 Ti at 1.83 Å (180° apart). O2 has 2 Ti at 1.81 and 2.05 Å (109° apart) and 2 Na at 2.49 Å. O3 has 2 Ti at 1.85 and 1.94 Å (110° apart) and 2 Na at 2.65 Å. O4 has 2 Ti at 1.76 and 1.97 Å (167° apart) and 2 Na at 2.97 Å. O5 and O6 have 4 Ti (2 at 1.95 to 1.96 and 2 at 2.20 to 2.30 Å, the nearest two 146 to 148° apart). O7 has 3 Ti (2 at 1.93 and 1 at 2.10 Å). The shortest Ti–Ti distance is 3.11 Å, Na–Ti 3.40 Å and Na–Na 3.75 Å.", "Formation energy: −2.910 eV per atom, from bcc Na (space group Im-3m), hcp Ti (space group P6_3/mmc) and O₂ molecules.", "Magnetism: no moments survive from a start with parallel spins.", "Band gap (BEEF-vdW): 2.95 eV, indirect, from Γ to a point near k = (1, 0.33, 0). The least direct gap is 2.98 eV, at a point near k = (1, 0.34, 0). Here k is in the reciprocal axes of the conventional cell."]}, "run_times": {"this_calculation": ["VASP, BEEF-vdW single point, 2 runs (21 atoms): 1.8 min (25 k-points, spin-polarised, light settings) and 3.4 min (80 k-points) on 32 vCPUs (AMD EPYC).", "The learned potential PET-OMat, finite-difference Hessian to precondition DFT's relaxation (21 atoms): 15 s on 4 vCPUs (AMD EPYC).", "VASP, BEEF-vdW relaxation (21 atoms, 25 k-points, 6 steps): 4.3 min on 32 vCPUs (Intel Xeon).", "VASP, BEEF-vdW single point with band energies (21 atoms, 36 k-points, bands at 111 k-points): 5.9 min on 32 vCPUs (AMD EPYC).", "Together these used 8.2 vCPU-hours."]}}